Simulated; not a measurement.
{"formula": "CaNiH3BP2O10", "space_group": "C2/c", "property": "orbital make-up of the electronic states", "method": {"name": "r²SCAN+U (U = 2.4 eV on Ni), with Löwdin's projections of the states", "program": "our DFT code", "known_error": "In our tests on eleven compounds of Cr to Ni, VASP's U, which acts on other orbitals than our DFT code's, gave the d states 1 to 9 points more of the valence edge, in one made the lowest empty state another band's, and moved the d states' centre up by up to 0.4 eV and the anion's p down by up to 0.6 in the five where those were compared, while another choice of orbitals often changes a share by 10 to 60% of itself."}, "notes": ["Our DFT code projects the states on free atoms' orbitals, made orthogonal by Löwdin's method, and our own script averages over energy, so counts and shares are approximate.", "A shell's centre is the mean energy of the middle 80% of its filled states, over all its element's atoms, and its marks are the means around their 10% and 90% points. Its count includes its share of the bonds, so a formally empty shell has one too.", "What a shell has below the lowest energy that is counted, as in the 2s bands of N, O and F, is left out, so its count can be short.", "Energies are from the valence-band top, and states are counted down to −12 eV. A shell may have gaps between its marks, so its centre is a mean and needn't be a level. Weight in a distant band can pull a mark far out, and the centre too.", "The U lowers the filled states of the shell that it acts on and raises the empty ones, so these figures depend on its size.", "The shares of the highest filled and the lowest empty state are means over any states that are degenerate with them. Those within 0.3 eV can differ, since a flatter band nearby can outweigh that state.", "The rest of the states lies in shells that aren't named, such as most elements' outer s, or in no orbital, as between the atoms. Most metals' empty p shells aren't projected on, so their neighbours' counts and shares take in part of that weight.", "The empty d shell of Ca is projected on for the shares, and not for the counts.", "The d shell of Ca is wide enough to take in part of the neighbours' states, so its weight in the filled states can be too high.", "The remaining notes are on the crystal's structure and ground state.", "In our tests on oxides of divalent Mn or Ni, the gap in r²SCAN with a U was mostly too narrow, by up to 1.8 eV.", "r²SCAN+U can choose the wrong magnetic order, or give one to a crystal that really has none."], "structure": {"cell": {"a": 10.275, "b": 8.308, "c": 9.156, "beta": 116.02}, "sites": [["Ca", "4e", 0, 0.1262, 0.25], ["Ni", "4c", 0.25, 0.25, 0], ["H", "4d", 0.25, 0.25, 0.5], ["H", "8f", 0.0149, 0.3253, 0.5828], ["B", "4e", 0, 0.5254, 0.25], ["P", "8f", 0.2168, 0.0664, 0.673], ["O", "8f", 0.0589, 0.3831, 0.8998], ["O", "8f", 0.1153, 0.4124, 0.2558], ["O", "8f", 0.1573, 0.1902, 0.5291], ["O", "8f", 0.1625, 0.1039, 0.7985], ["O", "8f", 0.1645, 0.1032, 0.1134]], "relaxed_in": "r²SCAN+U (U = 2.4 eV on Ni)", "starting_structure": "a measured one from the Crystallography Open Database"}, "values": {"filled_shells": {"Ni 3d": {"electrons_per_atom": 8.2, "centre_eV": -1.71, "lower_mark_eV": -4.6, "upper_mark_eV": -0.2}, "H 1s": {"electrons_per_atom": 0.4, "centre_eV": -7.15, "lower_mark_eV": -9.1, "upper_mark_eV": -3.9}, "B 2p": {"electrons_per_atom": 1.1, "centre_eV": -6.5, "lower_mark_eV": -8.8, "upper_mark_eV": -3.4}, "P 3p": {"electrons_per_atom": 1.1, "centre_eV": -5.59, "lower_mark_eV": -8.3, "upper_mark_eV": -2.9}, "O 2p": {"electrons_per_atom": 5.1, "centre_eV": -3.41, "lower_mark_eV": -7.4, "upper_mark_eV": -0.8}}, "shares_within_0.3_eV_of_the_valence_band_top_percent": {"O 2p": 59, "Ni 3d": 37, "the rest": 2}, "shares_within_0.3_eV_of_the_conduction_band_bottom_percent": {"Ni 3d": 86, "O 2p": 8, "P 3p": 1, "Ca 3d": 1, "the rest": 4}, "shares_of_the_highest_filled_state_percent": {"O 2p": 63, "Ni 3d": 34, "the rest": 2}, "shares_of_the_lowest_empty_state_percent": {"Ni 3d": 85, "O 2p": 7, "Ca 3d": 2, "P 3p": 1, "the rest": 5}}, "ground_state": {"method": "r²SCAN+U", "program": "our DFT code", "energy_above_hull_meV_per_atom": 0, "magnetic_order": "antiferromagnetic"}, "run_times": {"this_property": ["Our DFT code, r²SCAN+U single point with density of states, 2 runs (36 atoms, 48 k-points, 567-point k-mesh for the density of states, spin-polarised): 2.7 to 3.4 min each on 16 vCPUs (AMD EPYC).", "Of these, the runs added for the analysis of the shells (methods run: r²SCAN+U) used 55 vCPU-minutes.", "Of these, the runs added for the analysis of the band edges (methods run: r²SCAN+U) used 43 vCPU-minutes.", "A calculation may also rest on runs that weren't added for it."]}}